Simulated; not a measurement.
{"formula": "CrNbF6", "space_group": "P-1", "property": "altermagnetism and spin splitting", "method": {"name": "r²SCAN+U (U = 1 eV on Cr)", "program": "dft", "known_error": "Its classing of a given order agreed with a second analysis for all 137 antiferromagnets in our tests, so it is as sure as the calculated order and structure."}, "notes": ["These values belong to the calculated collinear order, which may well not be the real one, and another order would have others.", "The remaining notes are on the crystal's structure and ground state.", "r²SCAN+U can choose the wrong magnetic order, or give one to a crystal that really has none."], "caution": "The crystal's structure or ground state is in some doubt; see the notes after the results.", "structure": {"cell": {"a": 5.174, "b": 5.203, "c": 5.565, "alpha": 63.89, "beta": 89.95, "gamma": 62.65}, "sites": [["Cr", "1a", 0, 0, 0], ["Nb", "1f", 0.5, 0, 0.5], ["F", "2i", 0.1294, 0.1121, 0.2578], ["F", "2i", 0.2542, 0.1207, 0.7571], ["F", "2i", 0.4065, 0.4499, 0.2747]], "relaxed_in": "r²SCAN+U (U = 1 eV on Cr)", "starting_structure": "a calculated one from the Alexandria database"}, "values": {"is_altermagnet": false, "largest_spin_moment_within_a_sphere_μB": 3.12}, "ground_state": {"method": "r²SCAN+U", "program": "dft", "energy_above_hull_meV_per_atom": 30, "magnetic_order": "antiferromagnetic", "kind_of_order_is_decided_in_this_method": false}, "notes_on_the_results": {"notes": ["In the calculated order, spins are opposed in half of the Cr–Nb pairs at 3.80 Å and in none at 4.05 Å. The real crystal's pattern can be another.", "It isn't an altermagnet, since a translation takes one spin's atoms to the other's, which makes the two spins' bands the same at every k-point. None of the orders that were searched is one.", "The remaining notes are on the crystal's structure and ground state.", "The magnetic order is undecided, since the lowest states are too close to rank with confidence.", "The gap depends on the order: in r²SCAN+U and on the same k-points, another state, with a net moment of 5.0 μB per formula unit, has a gap that is 0.15 eV narrower.", "The crystal has moments on Nb, which has no U, and in our tests on such compounds the gap in r²SCAN+U was typically a third of HSE06's."]}}